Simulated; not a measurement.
{"formula": "CsMnF3", "space_group": "Pm-3m", "property": "dielectric response", "method": {"name": "r²SCAN+U (U = 1.7 eV on Mn) finite displacements for the vibrations and the Born charges, by forces and Berry phases, and HSE06 perturbation theory for the electronic permittivity, at 0 K, in its magnetic order", "program": "dft", "known_error": "In our tests of this method on magnetic insulators in which HSE06 gave a value, most of them with a U, the electronic permittivity was typically 5% from the measured one (12 crystals, whose mean errors reached 10%), and the static one typically 7% (15, many measured at room temperature, whose mean errors reached 21%)."}, "notes": ["Perturbation theory here doesn't take r²SCAN with spin, so the electronic permittivity is HSE06's, on the same structure.", "The indices and the reflectance, at normal incidence, hold well below the gap and above the vibrations, and the polarisability is by Clausius and Mossotti's relation.", "Tensors have x along a and y in the plane of a and b, and a Born tensor is that of the atom at its site's listed position, with a row for each direction of the field.", "The listed frequencies are harmonic, at Γ and transverse, with each degenerate set given once. Stability away from Γ wasn't calculated.", "The remaining notes are on the crystal's structure and ground state.", "In our tests on five chlorides and bromides, the gap in r²SCAN with a U was up to 1.5 eV too narrow. We have tested no fluoride, whose gap may be several eV too narrow.", "r²SCAN+U can choose the wrong magnetic order, or give one to a crystal that really has none."], "structure": {"cell": {"a": 4.333}, "sites": [["Cs", "1a", 0, 0, 0], ["Mn", "1b", 0.5, 0.5, 0.5], ["F", "3c", 0, 0.5, 0.5]], "relaxed_in": "r²SCAN+U (U = 1.7 eV on Mn)", "starting_structure": "a calculated one from the Materials Cloud three-dimensional crystals database, as copied in the data set Massive Atomic Diversity"}, "values": {"static_permittivity": 7.8, "electronic_permittivity": 2.47, "ionic_permittivity": 5.33, "refractive_index": 1.57, "principal_refractive_indices": [1.571, 1.571, 1.571], "birefringence": 0.0, "reflectance_below_the_gap": 0.049, "electronic_polarisability_Å3_per_formula_unit": 6.38, "static_permittivity_tensor": [[7.8, 0, 0], [0, 7.8, 0], [0, 0, 7.8]], "electronic_permittivity_tensor": [[2.47, 0, 0], [0, 2.47, 0], [0, 0, 2.47]], "born_charges_e": [{"site": "Cs", "mean": 1.39}, {"site": "Mn", "mean": 2.45}, {"site": "F", "mean": -1.28, "tensor": [[-1.7, 0, 0], [0, -1.07, 0], [0, 0, -1.07]]}], "infrared_active_frequencies_cm-1": [116, 197, 309], "permittivity_that_each_adds": [0.48, 4.07, 0.78], "other_optical_frequencies_cm-1": [177], "highest_polar_longitudinal_frequency_cm-1": 402}, "measured": ["Measured on CsMnF3 (phase not stated): refractive index 1.527 (298 K, mean index)."], "ground_state": {"method": "r²SCAN+U", "program": "dft", "energy_above_hull_meV_per_atom": 0, "magnetic_order": "antiferromagnetic"}, "notes_on_the_results": {"notes": ["Of the 5.33 that the ions add to the mean permittivity, 4.07 comes from the vibration at 197 cm⁻¹ (kinetic energy 69% F and 30% Mn), 0.78 from that at 309 cm⁻¹ (89% F and 10% Mn) and 0.48 from that at 116 cm⁻¹ (44% Cs, 37% Mn and 19% F). The polar vibrations' mean frequency, weighted by what each adds and taken over inverse squares, is 189 cm⁻¹.", "The lowest optical vibration's kinetic energy is 44% Cs, 37% Mn and 19% F, and the highest one's 89% F and 10% Mn.", "The structure's symmetry forbids piezoelectricity.", "For comparison, the crystal was relaxed again and calculated wholly in PBEsol, with a U of 3.9 eV on Mn. Its volume there is 1.1% smaller. Its gap on the k-mesh is then 4.74 eV. That gives a mean electronic permittivity of 2.69 and a static one of 8.72, with the lowest vibration at 109 cm⁻¹. That relaxation, and any run in PBEsol with phonons or Berry phases, count in this record's times, but not in its values."]}, "run_times": {"this_property": ["r²SCAN+U finite-difference Γ-point phonons with their ground state (10 atoms, 4×4×4 k-mesh, spin-polarised): 20 s on 16 vCPUs (AMD EPYC).", "r²SCAN+U single point with Berry-phase polarisation, 5 runs (10 atoms, 4×4×4 k-mesh, spin-polarised): 7 to 16 s each on 4 vCPUs (AMD EPYC), summing to 57 s.", "HSE06 single point (10 atoms, 16 k-points, spin-polarised): 9 s on 16 vCPUs (AMD EPYC).", "HSE06 DFPT permittivity and Born charges with their ground state (10 atoms, 16 k-points, further k-points of its own for the field's response, spin-polarised): 56 s on 16 vCPUs (AMD EPYC).", "PBEsol+U single point, 2 runs (10 atoms, spin-polarised): 6 s (4×4×4 k-mesh) and 8 s (6×6×6 k-mesh) on 4 vCPUs (AMD EPYC).", "PBEsol+U relaxation (10 atoms, 4×4×4 k-mesh, spin-polarised, 5 steps): 10 s on 4 vCPUs (AMD EPYC).", "PBEsol+U single point with band energies, 2 runs (10 atoms, 6×6×6 k-mesh, spin-polarised): 7 s (bands at 12 k-points) and 12 s (bands at 32 k-points) on 4 vCPUs (AMD EPYC).", "PBEsol+U DFPT Γ-point phonons, permittivity and Born charges with their ground state (10 atoms, 4×4×4 k-mesh, further k-points of its own for the field's response, spin-polarised): 54 s on 4 vCPUs (AMD EPYC).", "Together these used 33 vCPU-minutes."]}}